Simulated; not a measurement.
{"material": "amorphous Al₀.₇Si₀.₃O₀.₃₇N₀.₈₆ on 4H-SiC", "family": "amorphous insulators on GaN and silicon carbide", "design": {"channel": "4H-SiC", "host": "Al", "guest": "Si", "share": 0.3, "nitrogen": 0.7}, "what": "one periodic stack of amorphous Al₀.₇Si₀.₃O₀.₃₇N₀.₈₆ and 4H-SiC(0001), with two interfaces", "formula": "Al42C120H24N58O24Si138", "method": "Quenched from the melt with the learned potential PET-MAD, and partly relaxed in r²SCAN with the channel's inner planes held. The barriers use this stack's line-up, HSE06 edges for the channel, and dielectric-dependent PBE0 edges for the vibrating glass. The channel is two mirrored halves, whose backs are capped with hydrogen and face each other across a gap.", "check_against_measurements": {"summary": "Barriers for holes were compared with 18 photoemission values from three groups, mostly of simple oxides on GaN. A change of insulator within one group's values was 0.63 eV off, against 1.03 eV for predicting no change, but among the metal oxides alone it was hardly better than predicting no change. Barriers for electrons failed the same check (1.6 eV off, no better than no change), and oxynitrides, the interface's own dipole and the other properties are unchecked.", "properties": {"barrier for holes": {"bar": "missed, with an error in a change of 0.63 eV, where 0.5 was allowed and predicting no change gives 1.03", "least_change_taken_as_resolved": "0.65 eV"}}, "failed": {"barrier for electrons": "an error in a change of 1.63 eV, against a bar of 0.50 and 1.60 for predicting no change"}}, "known_limit": "Against 12 measured cases on GaN and SiC, ten of this method's conduction edges were within about 0.8 eV, as often high as low. MgO's was about 3 eV too low, and that of an oxide of Al and Ti 1.5 eV too high. So a change in the barrier for electrons between insulators was no better than predicting none.", "caveats": ["By our own rule, a cell is partly crystallised if its cations' strongest Bragg peak is over half a perfect crystal's. Glassy ones have 0.15 to 0.4 of it, and some lie between.", "The hybrid's gaps of these glasses can miss those of real films by about 2 eV either way. Silica's is 9.9 eV against a measured 8.9 (Afanas'ev and Stesmans, 2000), and MgO's barriers on GaN are 2.3 eV for holes and 0.1 for electrons, against a measured 1.2 and 2.8 (Supardan and colleagues, 2019)."], "quench_ps": 13.8, "partly_crystallised": false, "strongest_bragg_peak_of_the_cations": 0.318, "barriers_ev": {"electrons": 0.841, "holes": 0.83}, "r2scan_gap_at_one_k_point_ev": 2.39, "largest_force_left_ev_angstrom": 0.121, "structure_from_learned_potential": {"lattice_angstrom": [[9.228, 5.328, 0.0], [-9.228, 5.328, 0.0], [0.0, 0.0, 45.4]], "sites_fractional": [["Si", 0.0062, 0.5116, 0.6058], ["Si", 0.1708, 0.8431, 0.6033], ["Si", 0.9985, 0.0075, 0.6015], ["Si", 0.1689, 0.3398, 0.6036], ["Si", 0.3396, 0.6801, 0.6056], ["Si", 0.3353, 0.1756, 0.603], ["Si", 0.5005, 0.5045, 0.6072], ["Si", 0.667, 0.8356, 0.6058], ["Si", 0.51, 0.0152, 0.6046], ["Si", 0.6693, 0.3423, 0.6034], ["Si", 0.839, 0.675, 0.6031], ["Si", 0.8308, 0.1756, 0.6026], ["C", 0.1714, 0.6756, 0.5903], ["C", 0.3379, 0.0082, 0.5903], ["C", 0.1673, 0.1727, 0.5889], ["C", 0.337, 0.5089, 0.5915], ["C", 0.5051, 0.8429, 0.591], ["C", 0.5012, 0.3412, 0.5902], ["C", 0.6679, 0.6695, 0.5908], ["C", 0.8305, 0.006, 0.59], ["C", 0.6695, 0.177, 0.5887], ["C", 0.8388, 0.5085, 0.5903], ["C", 0.003, 0.8413, 0.5892], ["C", 0.0013, 0.3413, 0.5906], ["Si", 0.1676, 0.6679, 0.5486], ["Si", 0.3341, 0.001, 0.5484], ["Si", 0.1668, 0.1677, 0.5477], ["Si", 0.3346, 0.502, 0.5491], ["Si", 0.5008, 0.8346, 0.549], ["Si", 0.5001, 0.3353, 0.5485], ["Si", 0.6661, 0.6663, 0.5488], ["Si", 0.8321, 0.0006, 0.5482], ["Si", 0.6669, 0.168, 0.5477], ["Si", 0.8345, 0.5015, 0.5484], ["Si", 0.0004, 0.8342, 0.5477], ["Si", 0.0002, 0.3352, 0.5485], ["C", 0.1667, 0.5, 0.5344], ["C", 0.3333, 0.8333, 0.5344], ["C", 0.1667, 1.0, 0.5344], ["C", 0.3333, 0.3333, 0.5344], ["C", 0.5, 0.6667, 0.5344], ["C", 0.5, 0.1667, 0.5344], ["C", 0.6667, 0.5, 0.5344], ["C", 0.8333, 0.8333, 0.5344], ["C", 0.6667, 1.0, 0.5344], ["C", 0.8333, 0.3333, 0.5344], ["C", 0.0, 0.6667, 0.5344], ["C", 0.0, 0.1667, 0.5344], ["Si", 0.1667, 0.5, 0.4927], ["Si", 0.3333, 0.8333, 0.4927], ["Si", 0.1667, 1.0, 0.4927], ["Si", 0.3333, 0.3333, 0.4927], ["Si", 0.5, 0.6667, 0.4927], ["Si", 0.5, 0.1667, 0.4927], ["Si", 0.6667, 0.5, 0.4927], ["Si", 0.8333, 0.8333, 0.4927], ["Si", 0.6667, 1.0, 0.4927], ["Si", 0.8333, 0.3333, 0.4927], ["Si", 0.0, 0.6667, 0.4927], ["Si", 0.0, 0.1667, 0.4927], ["C", 0.1667, 0.6667, 0.4788], ["C", 0.3333, 0.0, 0.4788], ["C", 0.1667, 0.1667, 0.4788], ["C", 0.3333, 0.5, 0.4788], ["C", 0.5, 0.8333, 0.4788], ["C", 0.5, 0.3333, 0.4788], ["C", 0.6667, 0.6667, 0.4788], ["C", 0.8333, 0.0, 0.4788], ["C", 0.6667, 0.1667, 0.4788], ["C", 0.8333, 0.5, 0.4788], ["C", 0.0, 0.8333, 0.4788], ["C", 0.0, 0.3333, 0.4788], ["Si", 0.1667, 0.6667, 0.4372], ["Si", 0.3333, 0.0, 0.4372], ["Si", 0.1667, 0.1667, 0.4372], ["Si", 0.3333, 0.5, 0.4372], ["Si", 0.5, 0.8333, 0.4372], ["Si", 0.5, 0.3333, 0.4372], ["Si", 0.6667, 0.6667, 0.4372], ["Si", 0.8333, 0.0, 0.4372], ["Si", 0.6667, 0.1667, 0.4372], ["Si", 0.8333, 0.5, 0.4372], ["Si", 0.0, 0.8333, 0.4372], ["Si", 0.0, 0.3333, 0.4372], ["C", 1.0, 0.5, 0.4235], ["C", 0.1667, 0.8333, 0.4235], ["C", 0.0, 0.0, 0.4235], ["C", 0.1667, 0.3333, 0.4235], ["C", 0.3333, 0.6667, 0.4235], ["C", 0.3333, 0.1667, 0.4235], ["C", 0.5, 0.5, 0.4235], ["C", 0.6667, 0.8333, 0.4235], ["C", 0.5, 1.0, 0.4235], ["C", 0.6667, 0.3333, 0.4235], ["C", 0.8333, 0.6667, 0.4235], ["C", 0.8333, 0.1667, 0.4235], ["Si", 1.0, 0.5, 0.3818], ["Si", 0.1667, 0.8333, 0.3818], ["Si", 0.0, 0.0, 0.3818], ["Si", 0.1667, 0.3333, 0.3818], ["Si", 0.3333, 0.6667, 0.3818], ["Si", 0.3333, 0.1667, 0.3818], ["Si", 0.5, 0.5, 0.3818], ["Si", 0.6667, 0.8333, 0.3818], ["Si", 0.5, 1.0, 0.3818], ["Si", 0.6667, 0.3333, 0.3818], ["Si", 0.8333, 0.6667, 0.3818], ["Si", 0.8333, 0.1667, 0.3818], ["C", 0.1667, 0.6667, 0.3679], ["C", 0.3333, 0.0, 0.3679], ["C", 0.1667, 0.1667, 0.3679], ["C", 0.3333, 0.5, 0.3679], ["C", 0.5, 0.8333, 0.3679], ["C", 0.5, 0.3333, 0.3679], ["C", 0.6667, 0.6667, 0.3679], ["C", 0.8333, 0.0, 0.3679], ["C", 0.6667, 0.1667, 0.3679], ["C", 0.8333, 0.5, 0.3679], ["C", 0.0, 0.8333, 0.3679], ["C", 0.0, 0.3333, 0.3679], ["H", 0.1667, 0.6667, 0.3443], ["H", 0.3333, 0.0, 0.3443], ["H", 0.1667, 0.1667, 0.3443], ["H", 0.3333, 0.5, 0.3443], ["H", 0.5, 0.8333, 0.3443], ["H", 0.5, 0.3333, 0.3443], ["H", 0.6667, 0.6667, 0.3443], ["H", 0.8333, 0.0, 0.3443], ["H", 0.6667, 0.1667, 0.3443], ["H", 0.8333, 0.5, 0.3443], ["H", 0.0, 0.8333, 0.3443], ["H", 0.0, 0.3333, 0.3443], ["Si", 0.9989, 0.4998, 0.0011], ["Si", 0.1709, 0.8364, 0.0013], ["Si", 0.0069, 0.9984, 0.9982], ["Si", 0.1715, 0.3352, 0.9982], ["Si", 0.333, 0.6658, 0.9993], ["Si", 0.3379, 0.1663, 0.999], ["Si", 0.4969, 0.4953, 0.9995], ["Si", 0.6619, 0.8317, 0.9986], ["Si", 0.5063, 0.003, 0.0001], ["Si", 0.6697, 0.3345, 0.0012], ["Si", 0.8314, 0.6703, 0.0021], ["Si", 0.8476, 0.1696, 0.9967], ["C", 0.1675, 0.6662, 0.0136], ["C", 0.3383, 0.0028, 0.0145], ["C", 0.1702, 0.169, 0.013], ["C", 0.334, 0.5001, 0.0129], ["C", 0.4988, 0.8325, 0.0139], ["C", 0.5017, 0.3327, 0.0134], ["C", 0.6625, 0.6662, 0.014], ["C", 0.8355, 0.9975, 0.0114], ["C", 0.6758, 0.1702, 0.0125], ["C", 0.834, 0.5022, 0.0148], ["C", 0.0016, 0.8337, 0.0144], ["C", 0.0063, 0.3367, 0.0134], ["Si", 0.1672, 0.6666, 0.0555], ["Si", 0.3342, 0.0008, 0.0555], ["Si", 0.167, 0.1672, 0.0548], ["Si", 0.3332, 0.4999, 0.0551], ["Si", 0.4997, 0.8329, 0.0554], ["Si", 0.4999, 0.3329, 0.0554], ["Si", 0.6655, 0.6669, 0.0555], ["Si", 0.8337, 0.9995, 0.0542], ["Si", 0.6688, 0.1672, 0.0548], ["Si", 0.8335, 0.5003, 0.0561], ["Si", 0.0003, 0.8341, 0.0557], ["Si", 0.0013, 0.3336, 0.0551], ["C", 0.1667, 0.5, 0.0692], ["C", 0.3333, 0.8333, 0.0692], ["C", 0.1667, 1.0, 0.0692], ["C", 0.3333, 0.3333, 0.0692], ["C", 0.5, 0.6667, 0.0692], ["C", 0.5, 0.1667, 0.0692], ["C", 0.6667, 0.5, 0.0692], ["C", 0.8333, 0.8333, 0.0692], ["C", 0.6667, 1.0, 0.0692], ["C", 0.8333, 0.3333, 0.0692], ["C", 0.0, 0.6667, 0.0692], ["C", 0.0, 0.1667, 0.0692], ["Si", 0.1667, 0.5, 0.1109], ["Si", 0.3333, 0.8333, 0.1109], ["Si", 0.1667, 1.0, 0.1109], ["Si", 0.3333, 0.3333, 0.1109], ["Si", 0.5, 0.6667, 0.1109], ["Si", 0.5, 0.1667, 0.1109], ["Si", 0.6667, 0.5, 0.1109], ["Si", 0.8333, 0.8333, 0.1109], ["Si", 0.6667, 1.0, 0.1109], ["Si", 0.8333, 0.3333, 0.1109], ["Si", 0.0, 0.6667, 0.1109], ["Si", 0.0, 0.1667, 0.1109], ["C", 0.1667, 0.6667, 0.1248], ["C", 0.3333, 0.0, 0.1248], ["C", 0.1667, 0.1667, 0.1248], ["C", 0.3333, 0.5, 0.1248], ["C", 0.5, 0.8333, 0.1248], ["C", 0.5, 0.3333, 0.1248], ["C", 0.6667, 0.6667, 0.1248], ["C", 0.8333, 0.0, 0.1248], ["C", 0.6667, 0.1667, 0.1248], ["C", 0.8333, 0.5, 0.1248], ["C", 0.0, 0.8333, 0.1248], ["C", 0.0, 0.3333, 0.1248], ["Si", 0.1667, 0.6667, 0.1664], ["Si", 0.3333, 0.0, 0.1664], ["Si", 0.1667, 0.1667, 0.1664], ["Si", 0.3333, 0.5, 0.1664], ["Si", 0.5, 0.8333, 0.1664], ["Si", 0.5, 0.3333, 0.1664], ["Si", 0.6667, 0.6667, 0.1664], ["Si", 0.8333, 0.0, 0.1664], ["Si", 0.6667, 0.1667, 0.1664], ["Si", 0.8333, 0.5, 0.1664], ["Si", 0.0, 0.8333, 0.1664], ["Si", 0.0, 0.3333, 0.1664], ["C", 1.0, 0.5, 0.1801], ["C", 0.1667, 0.8333, 0.1801], ["C", 0.0, 0.0, 0.1801], ["C", 0.1667, 0.3333, 0.1801], ["C", 0.3333, 0.6667, 0.1801], ["C", 0.3333, 0.1667, 0.1801], ["C", 0.5, 0.5, 0.1801], ["C", 0.6667, 0.8333, 0.1801], ["C", 0.5, 1.0, 0.1801], ["C", 0.6667, 0.3333, 0.1801], ["C", 0.8333, 0.6667, 0.1801], ["C", 0.8333, 0.1667, 0.1801], ["Si", 1.0, 0.5, 0.2218], ["Si", 0.1667, 0.8333, 0.2218], ["Si", 0.0, 0.0, 0.2218], ["Si", 0.1667, 0.3333, 0.2218], ["Si", 0.3333, 0.6667, 0.2218], ["Si", 0.3333, 0.1667, 0.2218], ["Si", 0.5, 0.5, 0.2218], ["Si", 0.6667, 0.8333, 0.2218], ["Si", 0.5, 1.0, 0.2218], ["Si", 0.6667, 0.3333, 0.2218], ["Si", 0.8333, 0.6667, 0.2218], ["Si", 0.8333, 0.1667, 0.2218], ["C", 0.1667, 0.6667, 0.2357], ["C", 0.3333, 0.0, 0.2357], ["C", 0.1667, 0.1667, 0.2357], ["C", 0.3333, 0.5, 0.2357], ["C", 0.5, 0.8333, 0.2357], ["C", 0.5, 0.3333, 0.2357], ["C", 0.6667, 0.6667, 0.2357], ["C", 0.8333, 0.0, 0.2357], ["C", 0.6667, 0.1667, 0.2357], ["C", 0.8333, 0.5, 0.2357], ["C", 0.0, 0.8333, 0.2357], ["C", 0.0, 0.3333, 0.2357], ["H", 0.1667, 0.6667, 0.2593], ["H", 0.3333, 0.0, 0.2593], ["H", 0.1667, 0.1667, 0.2593], ["H", 0.3333, 0.5, 0.2593], ["H", 0.5, 0.8333, 0.2593], ["H", 0.5, 0.3333, 0.2593], ["H", 0.6667, 0.6667, 0.2593], ["H", 0.8333, 0.0, 0.2593], ["H", 0.6667, 0.1667, 0.2593], ["H", 0.8333, 0.5, 0.2593], ["H", 0.0, 0.8333, 0.2593], ["H", 0.0, 0.3333, 0.2593], ["Si", 0.1198, 0.3849, 0.8211], ["Al", 0.1194, 0.9462, 0.7629], ["N", 0.0171, 0.1219, 0.9028], ["N", 0.3419, 0.1557, 0.9609], ["Al", 0.3845, 0.4267, 0.8704], ["N", 0.8026, 0.6533, 0.9641], ["Al", 0.9249, 0.3334, 0.9353], ["N", 0.3584, 0.9264, 0.6957], ["N", 0.3647, 0.6019, 0.898], ["Al", 0.3262, 0.0727, 0.7082], ["N", 0.9815, 0.5083, 0.9621], ["Al", 0.0167, 0.0763, 0.7122], ["N", 0.6998, 0.2441, 0.695], ["O", 0.9875, 0.2066, 0.6914], ["O", 0.7482, 0.9495, 0.785], ["N", 0.675, 0.3446, 0.6407], ["Al", 0.8894, 0.0799, 0.8217], ["N", 0.6953, 0.4632, 0.7972], ["N", 0.8933, 0.1857, 0.861], ["Al", 0.3325, 0.5786, 0.7696], ["O", 0.2037, 0.9901, 0.9123], ["Al", 0.6184, 0.6987, 0.8246], ["N", 0.3249, 0.6659, 0.9593], ["O", 0.7716, 0.2411, 0.7582], ["Si", 0.8095, 0.2628, 0.841], ["Al", 0.6801, 0.5066, 0.6583], ["Al", 0.6375, 0.4397, 0.8379], ["Al", 0.8655, 0.2545, 0.7139], ["N", 0.1847, 0.1081, 0.6909], ["Al", 0.8758, 0.6436, 0.7868], ["N", 0.2809, 0.6673, 0.7366], ["N", 0.5214, 0.9926, 0.9634], ["Al", 0.7276, 0.7196, 0.8854], ["Al", 0.6645, 0.2985, 0.7761], ["O", 0.3581, 0.3598, 0.9094], ["Al", 0.5344, 0.4569, 0.7737], ["N", 0.5026, 0.4998, 0.6466], ["Si", 0.837, 0.8441, 0.6553], ["O", 0.5285, 0.2293, 0.9089], ["Si", 0.1638, 0.2476, 0.7692], ["N", 0.8286, 0.5027, 0.9155], ["Al", 0.8524, 0.7022, 0.7167], ["N", 0.9638, 0.4041, 0.8261], ["O", 0.9137, 0.7857, 0.8972], ["N", 0.0706, 0.4086, 0.9051], ["N", 0.0284, 0.5387, 0.644], ["Si", 0.7182, 0.7863, 0.7749], ["Al", 0.3254, 0.3278, 0.6707], ["O", 0.0261, 0.7088, 0.8116], ["N", 0.4298, 0.2946, 0.8453], ["Al", 0.1565, 0.6792, 0.948], ["Al", 0.0328, 0.5906, 0.8375], ["Al", 0.427, 0.8396, 0.7197], ["N", 0.4918, 0.4887, 0.9602], ["Si", 0.5377, 0.9673, 0.8313], ["Si", 0.4818, 0.8305, 0.9475], ["N", 0.1592, 0.3341, 0.6414], ["Si", 0.955, 0.651, 0.8958], ["Al", 0.2612, 0.8729, 0.8871], ["Al", 0.0086, 0.8739, 0.8255], ["N", 0.7982, 0.0441, 0.725], ["Al", 0.7158, 0.0552, 0.7588], ["N", 0.3462, 0.6944, 0.6445], ["Al", 0.0798, 0.64, 0.7275], ["N", 0.247, 0.5406, 0.805], ["N", 0.1681, 0.8508, 0.6427], ["N", 0.7545, 0.1897, 0.9129], ["O", 0.3497, 0.3098, 0.7832], ["Al", 0.7277, 0.3323, 0.8968], ["O", 0.5244, 0.957, 0.751], ["N", 0.4311, 0.0022, 0.8576], ["N", 0.1882, 0.9993, 0.8029], ["Si", 0.7284, 0.8713, 0.7137], ["O", 0.6367, 0.6208, 0.9156], ["N", 0.8151, 0.7669, 0.8034], ["Si", 0.8246, 0.5143, 0.9522], ["N", 0.4603, 0.8916, 0.9118], ["O", 0.4561, 0.2669, 0.6965], ["O", 0.9111, 0.5927, 0.8629], ["N", 0.8633, 0.8659, 0.6924], ["N", 0.6747, 0.8166, 0.6435], ["N", 0.6264, 0.7974, 0.9601], ["O", 0.9377, 0.9704, 0.8455], ["Al", 0.4472, 0.3097, 0.9363], ["O", 0.4929, 0.1631, 0.7915], ["Al", 0.4916, 0.1893, 0.8663], ["N", 0.1375, 0.8997, 0.8596], ["N", 0.9866, 0.0048, 0.6403], ["Al", 0.4065, 0.9883, 0.7737], ["O", 0.1893, 0.3408, 0.9601], ["O", 0.5565, 0.7941, 0.6996], ["N", 0.735, 0.7578, 0.7397], ["N", 0.7179, 0.5279, 0.6976], ["N", 0.5262, 0.0375, 0.6422], ["N", 0.3036, 0.4927, 0.6884], ["N", 0.0818, 0.0876, 0.7506], ["Al", 0.1629, 0.022, 0.6559], ["Si", 0.019, 0.6845, 0.6574], ["Al", 0.0369, 0.157, 0.9443], ["N", 0.0408, 0.0048, 0.9608], ["N", 0.6103, 0.5854, 0.856], ["Al", 0.5664, 0.0839, 0.9275], ["N", 0.6927, 0.3146, 0.8575], ["O", 0.8236, 0.1815, 0.6406], ["N", 0.8568, 0.6874, 0.6431], ["O", 0.6838, 0.3554, 0.9638], ["Al", 0.5052, 0.7886, 0.8847], ["N", 0.0613, 0.2273, 0.8009], ["Si", 0.6269, 0.3537, 0.7086], ["Al", 0.8138, 0.0666, 0.894], ["N", 0.5307, 0.8025, 0.8424], ["O", 0.3152, 0.1743, 0.6391], ["N", 0.7059, 0.1055, 0.8209], ["Si", 0.2062, 0.4865, 0.7201], ["Si", 0.0588, 0.2775, 0.8803], ["Si", 0.19, 0.9953, 0.9488], ["N", 0.1943, 0.3682, 0.8555], ["Al", 0.1839, 0.5086, 0.6589], ["Al", 0.3472, 0.1897, 0.8098], ["Al", 0.0553, 0.9753, 0.8847], ["Al", 0.9871, 0.1812, 0.6543], ["Si", 0.6644, 0.1977, 0.6582], ["O", 0.0223, 0.7034, 0.6932], ["N", 0.385, 0.876, 0.8067], ["O", 0.2937, 0.0039, 0.7467], ["Si", 0.6481, 0.6522, 0.9498], ["N", 0.5379, 0.6372, 0.7843], ["N", 0.2372, 0.4034, 0.7489], ["N", 0.1294, 0.6926, 0.9079], ["O", 0.7023, 0.8742, 0.8908], ["N", 0.8996, 0.1892, 0.9609], ["Si", 0.1949, 0.5795, 0.8895], ["N", 0.9836, 0.7237, 0.7504], ["N", 0.0282, 0.4499, 0.7164], ["N", 0.1761, 0.8426, 0.9639], ["Al", 0.2639, 0.9195, 0.8302], ["Al", 0.4884, 0.664, 0.6657], ["Al", 0.3618, 0.88, 0.6584], ["O", 0.598, 0.3618, 0.7455], ["Al", 0.3389, 0.7004, 0.8262], ["Al", 0.3337, 0.4911, 0.9347], ["N", 0.2139, 0.6741, 0.8568]]}, "structure_after_r2scan": {"lattice_angstrom": [[9.228, 5.328, 0.0], [-9.228, 5.328, 0.0], [0.0, 0.0, 45.4]], "sites_fractional": [["Si", 0.0043, 0.5064, 0.6054], ["Si", 0.1683, 0.8372, 0.6031], ["Si", 0.9962, 0.0019, 0.6015], ["Si", 0.1659, 0.3339, 0.6035], ["Si", 0.3374, 0.6743, 0.6054], ["Si", 0.3327, 0.1709, 0.6029], ["Si", 0.4986, 0.4993, 0.6068], ["Si", 0.6653, 0.8308, 0.6058], ["Si", 0.5075, 0.0099, 0.6044], ["Si", 0.6672, 0.3364, 0.6033], ["Si", 0.8366, 0.6694, 0.603], ["Si", 0.8291, 0.1709, 0.6026], ["C", 0.1698, 0.671, 0.5901], ["C", 0.3355, 0.0039, 0.5904], ["C", 0.1652, 0.1679, 0.5889], ["C", 0.3346, 0.5038, 0.5914], ["C", 0.503, 0.8381, 0.591], ["C", 0.4994, 0.3363, 0.5902], ["C", 0.6663, 0.6654, 0.5907], ["C", 0.8292, 0.002, 0.5901], ["C", 0.6678, 0.1721, 0.5886], ["C", 0.8364, 0.5036, 0.5902], ["C", 0.0009, 0.8364, 0.5892], ["C", 0.9994, 0.3369, 0.5904], ["Si", 0.1675, 0.6673, 0.5485], ["Si", 0.3337, 0.0003, 0.5484], ["Si", 0.1664, 0.1669, 0.5478], ["Si", 0.3341, 0.501, 0.549], ["Si", 0.5006, 0.8339, 0.5489], ["Si", 0.4998, 0.3343, 0.5485], ["Si", 0.6659, 0.6656, 0.5488], ["Si", 0.8318, 1.0, 0.5482], ["Si", 0.6667, 0.1673, 0.5477], ["Si", 0.8342, 0.5006, 0.5484], ["Si", 0.0001, 0.8335, 0.5478], ["Si", 0.9998, 0.3344, 0.5485], ["C", 0.1667, 0.5, 0.5344], ["C", 0.3333, 0.8333, 0.5344], ["C", 0.1667, 1.0, 0.5344], ["C", 0.3333, 0.3333, 0.5344], ["C", 0.5, 0.6667, 0.5344], ["C", 0.5, 0.1667, 0.5344], ["C", 0.6667, 0.5, 0.5344], ["C", 0.8333, 0.8333, 0.5344], ["C", 0.6667, 1.0, 0.5344], ["C", 0.8333, 0.3333, 0.5344], ["C", 0.0, 0.6667, 0.5344], ["C", 0.0, 0.1667, 0.5344], ["Si", 0.1667, 0.5, 0.4927], ["Si", 0.3333, 0.8333, 0.4927], ["Si", 0.1667, 1.0, 0.4927], ["Si", 0.3333, 0.3333, 0.4927], ["Si", 0.5, 0.6667, 0.4927], ["Si", 0.5, 0.1667, 0.4927], ["Si", 0.6667, 0.5, 0.4927], ["Si", 0.8333, 0.8333, 0.4927], ["Si", 0.6667, 1.0, 0.4927], ["Si", 0.8333, 0.3333, 0.4927], ["Si", 0.0, 0.6667, 0.4927], ["Si", 0.0, 0.1667, 0.4927], ["C", 0.1667, 0.6667, 0.4788], ["C", 0.3333, 0.0, 0.4788], ["C", 0.1667, 0.1667, 0.4788], ["C", 0.3333, 0.5, 0.4788], ["C", 0.5, 0.8333, 0.4788], ["C", 0.5, 0.3333, 0.4788], ["C", 0.6667, 0.6667, 0.4788], ["C", 0.8333, 0.0, 0.4788], ["C", 0.6667, 0.1667, 0.4788], ["C", 0.8333, 0.5, 0.4788], ["C", 0.0, 0.8333, 0.4788], ["C", 0.0, 0.3333, 0.4788], ["Si", 0.1667, 0.6667, 0.4372], ["Si", 0.3333, 0.0, 0.4372], ["Si", 0.1667, 0.1667, 0.4372], ["Si", 0.3333, 0.5, 0.4372], ["Si", 0.5, 0.8333, 0.4372], ["Si", 0.5, 0.3333, 0.4372], ["Si", 0.6667, 0.6667, 0.4372], ["Si", 0.8333, 0.0, 0.4372], ["Si", 0.6667, 0.1667, 0.4372], ["Si", 0.8333, 0.5, 0.4372], ["Si", 0.0, 0.8333, 0.4372], ["Si", 0.0, 0.3333, 0.4372], ["C", 1.0, 0.5, 0.4235], ["C", 0.1667, 0.8333, 0.4235], ["C", 0.0, 0.0, 0.4235], ["C", 0.1667, 0.3333, 0.4235], ["C", 0.3333, 0.6667, 0.4235], ["C", 0.3333, 0.1667, 0.4235], ["C", 0.5, 0.5, 0.4235], ["C", 0.6667, 0.8333, 0.4235], ["C", 0.5, 1.0, 0.4235], ["C", 0.6667, 0.3333, 0.4235], ["C", 0.8333, 0.6667, 0.4235], ["C", 0.8333, 0.1667, 0.4235], ["Si", 1.0, 0.5, 0.3818], ["Si", 0.1667, 0.8333, 0.3818], ["Si", 0.0, 0.0, 0.3818], ["Si", 0.1667, 0.3333, 0.3818], ["Si", 0.3333, 0.6667, 0.3818], ["Si", 0.3333, 0.1667, 0.3818], ["Si", 0.5, 0.5, 0.3818], ["Si", 0.6667, 0.8333, 0.3818], ["Si", 0.5, 1.0, 0.3818], ["Si", 0.6667, 0.3333, 0.3818], ["Si", 0.8333, 0.6667, 0.3818], ["Si", 0.8333, 0.1667, 0.3818], ["C", 0.1667, 0.6667, 0.3679], ["C", 0.3333, 0.0, 0.3679], ["C", 0.1667, 0.1667, 0.3679], ["C", 0.3333, 0.5, 0.3679], ["C", 0.5, 0.8333, 0.3679], ["C", 0.5, 0.3333, 0.3679], ["C", 0.6667, 0.6667, 0.3679], ["C", 0.8333, 0.0, 0.3679], ["C", 0.6667, 0.1667, 0.3679], ["C", 0.8333, 0.5, 0.3679], ["C", 0.0, 0.8333, 0.3679], ["C", 0.0, 0.3333, 0.3679], ["H", 0.1667, 0.6667, 0.3443], ["H", 0.3333, 0.0, 0.3443], ["H", 0.1667, 0.1667, 0.3443], ["H", 0.3333, 0.5, 0.3443], ["H", 0.5, 0.8333, 0.3443], ["H", 0.5, 0.3333, 0.3443], ["H", 0.6667, 0.6667, 0.3443], ["H", 0.8333, 0.0, 0.3443], ["H", 0.6667, 0.1667, 0.3443], ["H", 0.8333, 0.5, 0.3443], ["H", 0.0, 0.8333, 0.3443], ["H", 0.0, 0.3333, 0.3443], ["Si", 0.9951, 0.495, 0.0011], ["Si", 0.1674, 0.8317, 0.0012], ["Si", 0.0039, 0.9945, 0.9984], ["Si", 0.1679, 0.3308, 0.9981], ["Si", 0.3293, 0.6614, 0.9996], ["Si", 0.3339, 0.1608, 0.999], ["Si", 0.4929, 0.4899, 0.9996], ["Si", 0.6589, 0.8269, 0.9987], ["Si", 0.5029, 0.998, 0.0002], ["Si", 0.6659, 0.3292, 0.0014], ["Si", 0.8283, 0.6657, 0.0017], ["Si", 0.8441, 0.1651, 0.9968], ["C", 0.1641, 0.662, 0.0137], ["C", 0.3351, 0.9982, 0.0145], ["C", 0.1674, 0.1655, 0.013], ["C", 0.331, 0.4961, 0.013], ["C", 0.4962, 0.8284, 0.0141], ["C", 0.4985, 0.3281, 0.0135], ["C", 0.66, 0.6618, 0.0139], ["C", 0.8324, 0.9934, 0.0115], ["C", 0.6724, 0.1658, 0.0126], ["C", 0.8309, 0.498, 0.0147], ["C", 0.9986, 0.8294, 0.0144], ["C", 0.0032, 0.3329, 0.0133], ["Si", 0.1665, 0.6658, 0.0555], ["Si", 0.3338, 0.0001, 0.0555], ["Si", 0.1667, 0.1668, 0.0548], ["Si", 0.3326, 0.4992, 0.0551], ["Si", 0.4992, 0.8322, 0.0554], ["Si", 0.4992, 0.332, 0.0554], ["Si", 0.665, 0.6661, 0.0555], ["Si", 0.833, 0.9987, 0.0542], ["Si", 0.6683, 0.1665, 0.0548], ["Si", 0.833, 0.4997, 0.056], ["Si", 0.9995, 0.8331, 0.0556], ["Si", 0.0009, 0.3331, 0.0551], ["C", 0.1667, 0.5, 0.0692], ["C", 0.3333, 0.8333, 0.0692], ["C", 0.1667, 1.0, 0.0692], ["C", 0.3333, 0.3333, 0.0692], ["C", 0.5, 0.6667, 0.0692], ["C", 0.5, 0.1667, 0.0692], ["C", 0.6667, 0.5, 0.0692], ["C", 0.8333, 0.8333, 0.0692], ["C", 0.6667, 1.0, 0.0692], ["C", 0.8333, 0.3333, 0.0692], ["C", 0.0, 0.6667, 0.0692], ["C", 0.0, 0.1667, 0.0692], ["Si", 0.1667, 0.5, 0.1109], ["Si", 0.3333, 0.8333, 0.1109], ["Si", 0.1667, 1.0, 0.1109], ["Si", 0.3333, 0.3333, 0.1109], ["Si", 0.5, 0.6667, 0.1109], ["Si", 0.5, 0.1667, 0.1109], ["Si", 0.6667, 0.5, 0.1109], ["Si", 0.8333, 0.8333, 0.1109], ["Si", 0.6667, 1.0, 0.1109], ["Si", 0.8333, 0.3333, 0.1109], ["Si", 0.0, 0.6667, 0.1109], ["Si", 0.0, 0.1667, 0.1109], ["C", 0.1667, 0.6667, 0.1248], ["C", 0.3333, 0.0, 0.1248], ["C", 0.1667, 0.1667, 0.1248], ["C", 0.3333, 0.5, 0.1248], ["C", 0.5, 0.8333, 0.1248], ["C", 0.5, 0.3333, 0.1248], ["C", 0.6667, 0.6667, 0.1248], ["C", 0.8333, 0.0, 0.1248], ["C", 0.6667, 0.1667, 0.1248], ["C", 0.8333, 0.5, 0.1248], ["C", 0.0, 0.8333, 0.1248], ["C", 0.0, 0.3333, 0.1248], ["Si", 0.1667, 0.6667, 0.1664], ["Si", 0.3333, 0.0, 0.1664], ["Si", 0.1667, 0.1667, 0.1664], ["Si", 0.3333, 0.5, 0.1664], ["Si", 0.5, 0.8333, 0.1664], ["Si", 0.5, 0.3333, 0.1664], ["Si", 0.6667, 0.6667, 0.1664], ["Si", 0.8333, 0.0, 0.1664], ["Si", 0.6667, 0.1667, 0.1664], ["Si", 0.8333, 0.5, 0.1664], ["Si", 0.0, 0.8333, 0.1664], ["Si", 0.0, 0.3333, 0.1664], ["C", 1.0, 0.5, 0.1801], ["C", 0.1667, 0.8333, 0.1801], ["C", 0.0, 0.0, 0.1801], ["C", 0.1667, 0.3333, 0.1801], ["C", 0.3333, 0.6667, 0.1801], ["C", 0.3333, 0.1667, 0.1801], ["C", 0.5, 0.5, 0.1801], ["C", 0.6667, 0.8333, 0.1801], ["C", 0.5, 1.0, 0.1801], ["C", 0.6667, 0.3333, 0.1801], ["C", 0.8333, 0.6667, 0.1801], ["C", 0.8333, 0.1667, 0.1801], ["Si", 1.0, 0.5, 0.2218], ["Si", 0.1667, 0.8333, 0.2218], ["Si", 0.0, 0.0, 0.2218], ["Si", 0.1667, 0.3333, 0.2218], ["Si", 0.3333, 0.6667, 0.2218], ["Si", 0.3333, 0.1667, 0.2218], ["Si", 0.5, 0.5, 0.2218], ["Si", 0.6667, 0.8333, 0.2218], ["Si", 0.5, 1.0, 0.2218], ["Si", 0.6667, 0.3333, 0.2218], ["Si", 0.8333, 0.6667, 0.2218], ["Si", 0.8333, 0.1667, 0.2218], ["C", 0.1667, 0.6667, 0.2357], ["C", 0.3333, 0.0, 0.2357], ["C", 0.1667, 0.1667, 0.2357], ["C", 0.3333, 0.5, 0.2357], ["C", 0.5, 0.8333, 0.2357], ["C", 0.5, 0.3333, 0.2357], ["C", 0.6667, 0.6667, 0.2357], ["C", 0.8333, 0.0, 0.2357], ["C", 0.6667, 0.1667, 0.2357], ["C", 0.8333, 0.5, 0.2357], ["C", 0.0, 0.8333, 0.2357], ["C", 0.0, 0.3333, 0.2357], ["H", 0.1667, 0.6667, 0.2593], ["H", 0.3333, 0.0, 0.2593], ["H", 0.1667, 0.1667, 0.2593], ["H", 0.3333, 0.5, 0.2593], ["H", 0.5, 0.8333, 0.2593], ["H", 0.5, 0.3333, 0.2593], ["H", 0.6667, 0.6667, 0.2593], ["H", 0.8333, 0.0, 0.2593], ["H", 0.6667, 0.1667, 0.2593], ["H", 0.8333, 0.5, 0.2593], ["H", 0.0, 0.8333, 0.2593], ["H", 0.0, 0.3333, 0.2593], ["Si", 0.1051, 0.3589, 0.8206], ["Al", 0.107, 0.9229, 0.763], ["N", 0.0047, 0.105, 0.9028], ["N", 0.3357, 0.1465, 0.9608], ["Al", 0.3707, 0.3981, 0.8693], ["N", 0.7964, 0.6441, 0.9637], ["Al", 0.9153, 0.3227, 0.9347], ["N", 0.3533, 0.9086, 0.696], ["N", 0.3494, 0.588, 0.899], ["Al", 0.3175, 0.0532, 0.7084], ["N", 0.9765, 0.501, 0.962], ["Al", 0.0095, 0.0552, 0.7121], ["N", 0.6935, 0.2311, 0.695], ["O", 0.9789, 0.1856, 0.6918], ["O", 0.7395, 0.9294, 0.7853], ["N", 0.6722, 0.3364, 0.6407], ["Al", 0.8721, 0.0535, 0.821], ["N", 0.6798, 0.4397, 0.7972], ["N", 0.879, 0.1626, 0.8608], ["Al", 0.3195, 0.5549, 0.7694], ["O", 0.1928, 0.9773, 0.9122], ["Al", 0.6016, 0.6736, 0.8247], ["N", 0.3184, 0.6589, 0.9598], ["O", 0.7569, 0.2195, 0.7589], ["Si", 0.7948, 0.2376, 0.8406], ["Al", 0.6755, 0.4964, 0.6585], ["Al", 0.6226, 0.4151, 0.8376], ["Al", 0.8556, 0.2335, 0.7139], ["N", 0.1751, 0.0842, 0.6915], ["Al", 0.8614, 0.6193, 0.7868], ["N", 0.2688, 0.6449, 0.7367], ["N", 0.5167, 0.9838, 0.9635], ["Al", 0.7135, 0.7002, 0.8849], ["Al", 0.6478, 0.2754, 0.776], ["O", 0.3522, 0.3472, 0.9092], ["Al", 0.5186, 0.4337, 0.7738], ["N", 0.4989, 0.4917, 0.6463], ["Si", 0.8331, 0.8347, 0.6555], ["O", 0.5192, 0.2138, 0.9087], ["Si", 0.1506, 0.2237, 0.7691], ["N", 0.8189, 0.4867, 0.9156], ["Al", 0.8414, 0.6843, 0.7172], ["N", 0.9489, 0.3786, 0.8257], ["O", 0.8993, 0.7666, 0.8968], ["N", 0.0542, 0.3917, 0.9036], ["N", 0.0263, 0.5308, 0.6437], ["Si", 0.7059, 0.7646, 0.7752], ["Al", 0.3205, 0.3212, 0.6686], ["O", 0.0106, 0.6846, 0.8119], ["N", 0.416, 0.2696, 0.8451], ["Al", 0.1508, 0.6711, 0.9481], ["Al", 0.0151, 0.5633, 0.8374], ["Al", 0.4169, 0.8185, 0.7202], ["N", 0.4855, 0.479, 0.9603], ["Si", 0.5201, 0.9403, 0.8315], ["Si", 0.4755, 0.8207, 0.9479], ["N", 0.1545, 0.3244, 0.6413], ["Si", 0.9441, 0.6348, 0.8954], ["Al", 0.2482, 0.8624, 0.8879], ["Al", 0.994, 0.8503, 0.8256], ["N", 0.7853, 0.0274, 0.7251], ["Al", 0.7033, 0.0348, 0.7594], ["N", 0.3431, 0.685, 0.6444], ["Al", 0.0682, 0.6185, 0.7274], ["N", 0.2351, 0.5135, 0.8049], ["N", 0.1647, 0.8415, 0.6427], ["N", 0.7457, 0.1751, 0.9129], ["O", 0.3344, 0.285, 0.7835], ["Al", 0.7183, 0.3162, 0.8963], ["O", 0.5116, 0.9322, 0.752], ["N", 0.414, 0.978, 0.8576], ["N", 0.1747, 0.9731, 0.8032], ["Si", 0.7201, 0.8557, 0.7142], ["O", 0.6254, 0.6072, 0.9157], ["N", 0.8009, 0.7424, 0.8035], ["Si", 0.8184, 0.5047, 0.9522], ["N", 0.4539, 0.8793, 0.9122], ["O", 0.4478, 0.2478, 0.6962], ["O", 0.8968, 0.5697, 0.863], ["N", 0.8554, 0.8503, 0.6927], ["N", 0.6715, 0.8084, 0.6435], ["N", 0.6196, 0.7871, 0.9603], ["O", 0.9217, 0.9453, 0.8456], ["Al", 0.441, 0.2984, 0.9361], ["O", 0.4775, 0.1387, 0.7911], ["Al", 0.4794, 0.1664, 0.8663], ["N", 0.1213, 0.877, 0.8599], ["N", 0.9827, 0.9956, 0.6405], ["Al", 0.3915, 0.9626, 0.7741], ["O", 0.184, 0.3342, 0.9599], ["O", 0.5488, 0.7758, 0.6997], ["N", 0.7269, 0.7429, 0.74], ["N", 0.7076, 0.5118, 0.6978], ["N", 0.522, 0.0291, 0.6421], ["N", 0.2965, 0.4786, 0.688], ["N", 0.0696, 0.0637, 0.7505], ["Al", 0.1593, 0.0115, 0.6558], ["Si", 0.0155, 0.6749, 0.6575], ["Al", 0.0296, 0.1481, 0.9441], ["N", 0.0366, 0.9988, 0.9611], ["N", 0.5941, 0.5597, 0.856], ["Al", 0.5589, 0.0712, 0.9274], ["N", 0.6791, 0.2909, 0.8572], ["O", 0.821, 0.1741, 0.6405], ["N", 0.8534, 0.6789, 0.6432], ["O", 0.6788, 0.3474, 0.9641], ["Al", 0.4914, 0.7706, 0.8852], ["N", 0.0446, 0.2016, 0.8004], ["Si", 0.6166, 0.3367, 0.7086], ["Al", 0.8009, 0.0486, 0.8942], ["N", 0.5135, 0.7762, 0.8427], ["O", 0.3102, 0.1683, 0.6392], ["N", 0.6879, 0.0782, 0.8214], ["Si", 0.1954, 0.4651, 0.7199], ["Si", 0.0448, 0.2581, 0.8798], ["Si", 0.1833, 0.9867, 0.9487], ["N", 0.1812, 0.3416, 0.855], ["Al", 0.1796, 0.4999, 0.6588], ["Al", 0.3325, 0.1633, 0.8098], ["Al", 0.0379, 0.9561, 0.8838], ["Al", 0.9824, 0.171, 0.6546], ["Si", 0.6593, 0.1882, 0.6582], ["O", 0.0152, 0.687, 0.6932], ["N", 0.3682, 0.8488, 0.8069], ["O", 0.2805, 0.9783, 0.7466], ["Si", 0.6412, 0.6418, 0.9498], ["N", 0.5254, 0.6148, 0.7841], ["N", 0.226, 0.3798, 0.7484], ["N", 0.119, 0.679, 0.9078], ["O", 0.6895, 0.8561, 0.8903], ["N", 0.894, 0.1822, 0.9609], ["Si", 0.1817, 0.5634, 0.8896], ["N", 0.97, 0.6995, 0.7505], ["N", 0.0177, 0.4291, 0.7164], ["N", 0.1703, 0.8347, 0.9638], ["Al", 0.245, 0.8878, 0.8306], ["Al", 0.4857, 0.655, 0.6653], ["Al", 0.3595, 0.8692, 0.6585], ["O", 0.5851, 0.343, 0.7454], ["Al", 0.322, 0.6725, 0.8264], ["Al", 0.3295, 0.4807, 0.9347], ["N", 0.1953, 0.6469, 0.8561]]}, "definitions": "The barrier for holes is the channel's valence edge less the insulator's, and that for electrons is the insulator's conduction edge less the channel's. By our own rule, the glass's valence edge passes over one filled level for every 20 anions, which in oxides usually puts it 0.2 to 0.7 eV under the highest, and with nitrogen can put it further. Its conduction edge passes over up to as many empty levels that are spread over fewer than ten atoms.", "run_times": ["r²SCAN and HSE06 on the channel's crystal (8 atoms): 8 s on 16 vCPUs (Intel Xeon).", "melt, quench and vibrations of the glass with PET-MAD, 6 runs (133 atoms): 2,437 to 2,670 s each on 4 vCPUs (AMD EPYC).", "r²SCAN relaxation of the glass in the DFT code, 6 runs (133 atoms): 77 to 305 s each on 16 vCPUs (AMD EPYC, Intel Xeon).", "levels of the glass in the DFT code, once with HSE06 and twice with dielectric-dependent PBE0, 6 runs (133 atoms): 147 to 272 s each on 16 vCPUs (AMD EPYC, Intel Xeon).", "melt and quench of the insulator on the channel with PET-MAD, 10 runs (310 atoms): 825 to 1,618 s each on 16 vCPUs (AMD EPYC, Intel Xeon).", "r²SCAN relaxation of the stack in the DFT code, 10 runs (406 atoms): 157 to 269 s each on 16 vCPUs (AMD EPYC, Intel Xeon)."]}